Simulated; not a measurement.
{"formula": "CdTe", "space_group": "R-3m", "property": "effective masses", "method": {"name": "r²SCAN+rVV10 without spin–orbit coupling or phonons, as the bare bands' conductivity masses, averaged over each edge's carriers at 300 K", "program": "The DFT code and BoltzTraP2 26.3.1", "known_error": "In our tests against HSE06 with spin–orbit coupling, r²SCAN's mean masses were 8% off for the electrons of 12 semiconductors and 13% off for the holes of nine, which were mostly too light."}, "notes": ["A carrier's mass is the harmonic mean over directions.", "The distance to the next band is the least at one k-point, among the states within 0.1 eV of the edge.", "Spin–orbit coupling on its heavy atoms can change the masses markedly.", "Coordinates of k are in the reciprocal axes of the conventional cell.", "The remaining notes are on the crystal's structure and ground state.", "The gap in r²SCAN+rVV10 is typically 20 to 30% too narrow, by our tests.", "With spin–orbit coupling a gap in r²SCAN+rVV10 is usually too narrow, so it needn't be nearer the real one than the gap without."], "structure": {"cell": {"a": 4.608, "c": 24.044}, "sites": [["Cd", "6c", 0, 0, 0.2091], ["Te", "6c", 0, 0, 0.084]], "relaxed_in": "r²SCAN+rVV10", "starting_structure": "a calculated one from the Alexandria database"}, "values": {"electron_mass_mₑ": 0.18, "electron_masses_by_direction_mₑ": {"in the ab plane": 0.12, "along c": 3.8}, "electron_density_of_states_mass_mₑ": 0.36, "effective_density_of_conduction_states_at_300_K_per_cm3": 5.4e+18, "conduction_bottom_at": "zone-boundary point k = (0, 0, 1.5)", "distance_to_the_next_conduction_band_eV": 0.27, "hole_mass_mₑ": 0.47, "hole_masses_by_direction_mₑ": {"in the ab plane": 3.0, "along c": 0.17}, "hole_density_of_states_mass_mₑ": 1.5, "effective_density_of_valence_states_at_300_K_per_cm3": 4.8e+19, "valence_top_at": "Γ", "distance_to_the_next_valence_band_eV": 0.0}, "measured": ["Measured on CdTe (zincblende, F-43m): electron mass 0.11 m_e (300 K).", "Measured on CdTe (phase not stated): electron mass 0.096 m_e (zone-centre band edge, estimated for 0 K).", "Measured on CdTe (F-43m): electron mass 0.093 m_e (conduction band edge).", "Measured on CdTe (F-43m): electron mass 0.11 m_e (298 K).", "Measured on CdTe (F-43m): electron mass 0.11 m_e (density-of-states).", "Measured on CdTe (F-43m): electron mass 0.0963 m_e (polaron mass, at resonance energy 1.28 meV, cyclotron resonance).", "Measured on CdTe (zincblende, F-43m): electron mass 0.1 m_e.", "Measured on CdTe (zincblende, F-43m): hole mass 0.66 m_e.", "Measured on CdTe (F-43m): hole mass 0.72 m_e.", "Measured on CdTe (F-43m): hole mass 0.72 mₑ (of the heavy hole).", "Measured on CdTe (zincblende, F-43m): hole mass 0.66 m_e (77 K).", "Measured on CdTe (zincblende, F-43m): hole mass 0.75 m_e.", "Measured on CdTe (F-43m): hole mass 0.63 m_e."], "ground_state": {"method": "r²SCAN+rVV10", "program": "dft", "energy_above_hull_meV_per_atom": 118, "magnetic_order": "none"}, "notes_on_the_results": {"notes": ["The remaining notes are on the crystal's structure and ground state.", "The crystal lies 118 meV per atom above another structure of this formula, a measured one (COD 9008840) in space group F-43m."]}, "run_times": {"this_property": ["r²SCAN+rVV10 single point with band energies, 4 runs (4 atoms, 64 k-points): from 8 s (bands at 48 k-points) to 22 s (bands at 250 k-points) on 4 vCPUs (Intel Xeon), summing to 63 s.", "r²SCAN+rVV10 single point with band energies, 2 runs (4 atoms, 64 k-points, bands at 320 k-points): 9 to 10 s each on 16 vCPUs (Intel Xeon).", "BoltzTraP2, band interpolation and Boltzmann transport (4 atoms, 5 bands, 648 irreducible k-points): 32 s on 4 vCPUs (AMD EPYC).", "Together these used 11 vCPU-minutes."]}}